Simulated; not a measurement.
{"formula": "CaBeSi2O6", "space_group": "C2/c", "property": "electric field gradients and quadrupole couplings", "method": {"name": "r²SCAN", "program": "dft", "known_error": "In our tests on 74 crystals, 83 quadrupole couplings of various elements lay typically 10% from the measured ones, and within 25% four times in five, though small ones can be far off."}, "notes": ["The gradients are for atoms at rest. Vzz is the tensor's principal value of largest size. A coupling is the size of eQVzz/h, for the isotope's tabulated quadrupole moment Q (Stone, IAEA, INDC(NDS)-0833, 2021). A site's number counts its element's sites in the structure's order.", "The remaining notes are on the crystal's structure and ground state.", "The gap in r²SCAN is typically 20 to 30% too narrow, by our tests."], "caution": "Some of these results are doubtful; see the notes after them.", "structure": {"cell": {"a": 9.79, "b": 9.598, "c": 5.443, "beta": 115.25}, "sites": [["Ca", "4e", 0, 0.1231, 0.25], ["Be", "4e", 0, 0.7958, 0.25], ["Si", "8f", 0.1948, 0.4169, 0.152], ["O", "8f", 0.0948, 0.2792, 0.0381], ["O", "8f", 0.1216, 0.0985, 0.7072], ["O", "8f", 0.1584, 0.4726, 0.4036]], "relaxed_in": "r²SCAN", "starting_structure": "a calculated one from the Alexandria database"}, "values": {"sites": {"Ca": {"Vzz_1e21_V_per_m2": -5.09, "asymmetry": 0.92, "isotope": "43Ca", "quadrupole_coupling_size_MHz": 5.02, "highest_NQR_line_MHz": 0.976}, "Be": {"Vzz_1e21_V_per_m2": -0.26, "asymmetry": 0.13, "isotope": "9Be", "quadrupole_coupling_size_MHz": 0.327, "highest_NQR_line_MHz": 0.164}, "Si": {"Vzz_1e21_V_per_m2": -2.85, "asymmetry": 0.57}, "O1": {"Vzz_1e21_V_per_m2": 6.18, "asymmetry": 0.47, "Vzz_axis": "towards a neighbouring Si", "isotope": "17O", "quadrupole_coupling_size_MHz": 3.82, "highest_NQR_line_MHz": 1.1}, "O2": {"Vzz_1e21_V_per_m2": 5.71, "asymmetry": 0.49, "Vzz_axis": "towards a neighbouring Si", "isotope": "17O", "quadrupole_coupling_size_MHz": 3.54, "highest_NQR_line_MHz": 1.02}, "O3": {"Vzz_1e21_V_per_m2": 9.67, "asymmetry": 0.36, "Vzz_axis": "towards a neighbouring Si", "isotope": "17O", "quadrupole_coupling_size_MHz": 5.98, "highest_NQR_line_MHz": 1.75}}}, "ground_state": {"method": "r²SCAN", "program": "dft", "energy_above_hull_meV_per_atom": 36, "magnetic_order": "none"}, "notes_on_the_results": {"notes": ["By Löwdin's projections, O1's p orbital along the axis of Vzz holds 1.61 electrons, and the two across it 1.77 each on average; O2's p orbital along the axis of Vzz holds 1.61 electrons, and the two across it 1.76 each on average; O3's p orbital along the axis of Vzz holds 1.58 electrons, and the two across it 1.81 each on average. These counts move charge from anions to cations, so they compare only between sites with like neighbours, and to about 0.03 electron. In our tests such counts followed large changes of a gradient, but not always those of about 10%.", "Where the asymmetry is near 1, Vzz's sign and axis say little."]}, "run_times": {"this_property": ["r²SCAN single point with electric field gradients (20 atoms, 168 k-points): 10 s on 16 vCPUs (Intel Xeon).", "r²SCAN single point (20 atoms, 168 k-points): 19 s on 16 vCPUs (Intel Xeon).", "Together these used 7.7 vCPU-minutes."]}}